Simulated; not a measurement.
{"formula": "La6P2Se3S", "space_group": "C2/m", "property": "band gap", "method": {"name": "HSE06, without phonons or spin–orbit coupling", "program": "dft", "known_error": "In our tests HSE06 closed several narrow gaps, of up to 0.3 eV, and an optical one of 0.75 eV. A zero can also be false where the real crystal has a lower symmetry."}, "notes": ["The calculation keeps the crystal's symmetry, so it could miss a gap that needs orbitals or charges to order, or atoms to pair."], "structure": {"cell": {"a": 18.652, "b": 4.253, "c": 8.564, "beta": 103.93}, "sites": [["La", "4i", 0.1639, 0, 0.5936], ["La", "4i", 0.1707, 0, 0.074], ["La", "4i", 0.4959, 0, 0.2573], ["P", "4i", 0.3341, 0, 0.1683], ["Se", "2a", 0, 0, 0], ["Se", "4i", 0.3336, 0, 0.6663], ["S", "2c", 0, 0, 0.5]], "relaxed_in": "r²SCAN+rVV10", "starting_structure": "a calculated one from the Alexandria database"}, "values": {"band_gap_eV": 0.0}, "ground_state": {"method": "r²SCAN+rVV10", "program": "dft", "energy_above_hull_meV_per_atom": 2, "band_gap_eV": 0.0, "magnetic_order": "none"}, "run_times": {"this_property": ["HSE06 single point with band energies (12 atoms, 80 k-points, bands at 12 k-points): 52 s on 32 vCPUs (AMD EPYC)."]}}